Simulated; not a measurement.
{"formula": "KEuPdO3", "space_group": "C2/m", "property": "effective masses", "method": {"name": "r²SCAN without spin–orbit coupling or phonons, as the bare bands' conductivity masses, averaged over each edge's carriers at 300 K", "program": "The DFT code and BoltzTraP2 26.3.1", "known_error": "We have no test on magnets or on bands as narrow as its electrons' and holes', whose masses depend strongly on the functional, and whose real carriers often hop as small polarons."}, "notes": ["A carrier's mass is the harmonic mean over directions.", "The distance to the next band is the least at one k-point, among the states within 0.1 eV of the edge.", "A density-of-states mass is that of one band with both spins which would hold as many carriers.", "Spin–orbit coupling on its heavy atoms can change the masses markedly.", "The moments are held in their order, which a real crystal may have lost at 300 K. Another order, even of nearly the same energy, can halve or double a heavy mass.", "Values are capped at 50 mₑ. A heavier mass is only rough, and the interpolation's noise can make it far too light.", "Coordinates of k are in the reciprocal axes of the conventional cell.", "The remaining notes are on the crystal's structure and ground state.", "r²SCAN puts Eu's filled 4f levels too high, which narrows the gap of a compound of divalent Eu or closes it, and its volume can be 5% too small. It also binds trivalent Eu too weakly, by about 0.6 eV for each Eu atom beyond its usual error, in our test against measurement.", "Beside the open 4f shell of trivalent Ce, Eu or Yb, the gap in r²SCAN usually opens at the 4f levels, and was 4 to 8 times too narrow in our tests on five oxides.", "r²SCAN can choose the wrong magnetic order, or give one to a crystal that really has none."], "caution": "Some of these results are doubtful; see the notes after them.", "values": {"electron_mass_mₑ": 15, "electron_masses_by_direction_mₑ": {"along b": 8.4, "at 2° from a": 14, "at 2° from the normal to the ab plane": "over 50"}, "electron_density_of_states_mass_mₑ": 7.3, "effective_density_of_conduction_states_at_300_K_per_cm3": 5e+20, "conduction_bottom_at": "zone-boundary point k = (1, 0, −0.5)", "distance_to_the_next_conduction_band_of_its_spin_eV": 0.11, "distance_to_the_conduction_bottom_of_the_other_spin_eV": 0.74, "hole_mass_mₑ": 3.3, "hole_masses_by_direction_mₑ": {"along b": 1.2, "at 20° from c": 15, "at 20° from the normal to the bc plane": 25}, "hole_density_of_states_mass_mₑ": 5.4, "effective_density_of_valence_states_at_300_K_per_cm3": 3.2e+20, "valence_top_at": "zone-boundary point k = (0.5, 0.5, 0)", "distance_to_the_next_valence_band_of_its_spin_eV": 0.02, "distance_to_the_valence_top_of_the_other_spin_eV": 0.04}, "structure": {"cell": {"a": 13.132, "b": 3.923, "c": 7.329, "beta": 104.64}, "sites": [["K", "4i", 0.1433, 0, 0.0639], ["Eu", "4i", 0.1509, 0, 0.577], ["Pd", "4i", 0.494, 0, 0.7229], ["O", "4i", 0.0057, 0, 0.3073], ["O", "4i", 0.3323, 0, 0.6321], ["O", "4i", 0.3477, 0, 0.2223]], "relaxed_in": "r²SCAN", "starting_structure": "a measured one from the Crystallography Open Database"}, "ground_state": {"method": "r²SCAN", "program": "dft", "energy_above_hull_meV_per_atom": 0, "magnetic_order": "ferromagnetic", "kind_of_order_is_decided_in_this_method": false}, "notes_on_the_results": {"notes": ["Electrons, whose edge lies at the zone-boundary point k = (1, 0, −0.5): 8.40 mₑ along b, 14.5 at 2° from a and 62 at 2° from the normal to the ab plane, with a harmonic mean of 14.7. Their density-of-states mass, that of one band with both spins which would hold as many carriers as all their valleys do, is 7.34 mₑ. At the edge's own wavevector, the next band of its spin lies 0.29 eV higher. Among the states within 0.1 eV of the edge, that vertical distance falls to about 0.11 eV. The other spin's edge lies about 0.74 eV higher.", "The gap of these bands, 0.10 eV, is well under HSE06's, 2.03, so their edges may be other states than the real ones, or have other shapes.", "The remaining notes are on the crystal's structure and ground state.", "Its Eu has a moment of about 6 μB, which marks it as trivalent, or nearly so. The real trivalent ion has no moment in its ground state, since its orbital moment, which is left out here, cancels its spin. r²SCAN also puts its one empty majority-spin 4f level at or just above the Fermi level, which closes any real gap or makes it far too narrow.", "The magnetic order is undecided, since the lowest states are too close to rank with confidence."]}, "run_times": {"this_property": ["r²SCAN single point with band energies, 5 runs (12 atoms, 240 k-points, spin-polarised): from 22 s (bands at 86 k-points) to 39 s (bands at 320 k-points) on 16 vCPUs (AMD EPYC), summing to 2.5 min.", "BoltzTraP2, band interpolation and Boltzmann transport (12 atoms, 12 bands, 603 irreducible k-points): 8 s on 4 vCPUs (AMD EPYC).", "Together these used 40 vCPU-minutes."]}}